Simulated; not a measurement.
{"formula": "LaCoGa2", "space_group": "Cmmm", "property": "magnetocrystalline anisotropy and orbital moments", "method": {"name": "r²SCAN with spin–orbit coupling, in the projected form, by second variation, summed by tetrahedra", "program": "dft", "known_error": "On 20 ferromagnetic metals in our tests, given their measured structures and orders, it had the measured easy direction for 16 and the anisotropy constant within a factor of two for 10, but another order can reverse its sign. r²SCAN has no unique form for spins that can tilt. On 60 random magnets with small cells, in the DFT code but with smearing, older PAW data and coarser k-meshes, the spin–orbit part in its multicollinear form, which we trust less, differed from the projected form's by a median of 21%, and had the other sign for 6. In the projected form, second variation came within 10% of self-consistent runs for 56 of the 58 of those that had both."}, "notes": ["The anisotropy is for 0 K, and includes the dipolar energy. We haven't tested the orbital moments against measurements.", "An element's sites are numbered as they come in the structure.", "The remaining notes are on the crystal's structure and ground state.", "r²SCAN puts the magnetic metals Cr, Fe and Co too low in energy beside many of their compounds, so one that has been made can seem unstable, most of all where that element is among its competing phases.", "r²SCAN can give a metal moments that are too large, or that the real one lacks, and can choose the wrong order."], "caution": "Some of these results are doubtful; see the notes after them.", "values": {"anisotropy_constant_MJ_per_m3": 0.0086, "anisotropy_energy_meV_per_magnetic_atom": 0.0043, "hard_axis": "[1 0.03 0]", "direction_is_clear_of_the_k_point_error": false, "orbital_moments_μB": {"spins along c": {"Co": 0.09, "Ga3": 0.001}, "spins along [1 −2 0]": {"Co": 0.094, "Ga3": -0.003}}}, "structure": {"cell": {"a": 4.244, "b": 17.671, "c": 4.26}, "sites": [["La", "4i", 0, 0.3567, 0], ["Co", "4j", 0, 0.0696, 0.5], ["Ga", "2a", 0, 0, 0], ["Ga", "2c", 0.5, 0, 0.5], ["Ga", "4j", 0, 0.2074, 0.5]], "relaxed_in": "r²SCAN", "starting_structure": "a calculated one from the Alexandria database"}, "ground_state": {"method": "r²SCAN", "program": "dft", "energy_above_hull_meV_per_atom": 101, "magnetic_order": "antiferromagnetic"}, "notes_on_the_results": {"notes": ["In the calculated order, spins are opposed in all of the Co–Co pairs at 2.46 Å. The real crystal's pattern can be another.", "Spin–orbit coupling is added to the collinear state by second variation. In r²SCAN the spin moments within atomic spheres are Co ±1.40 μB.", "The easiest direction comes out as c. Spins along [1 −2 0] cost 0.0043 meV per magnetic atom more, and along [1 0.03 0], the hardest, 0.2170. The barrier between the first two is K = 0.009 MJ/m³, to within about 0.016 from the k-points and how they are summed. K is too near its error, so which direction is easier isn't settled. The order has less symmetry than the crystal, and this is for the domain whose spins are reversed by the shortest step along [1 −1 0] and kept by that along [110].", "In meV per magnetic atom, the energy along [1 −2 0] less that along c is made of −0.0166 from spin–orbit coupling in second variation with smearing, +0.0163 from removing the smearing and +0.0047 from the dipolar fields between the atoms (without a sample's shape). Half the change in each element's spin–orbit energy is La −0.0832, Co +0.0589, Ga −0.0024. That splits what two elements cause together equally between them, and would add up to the first part if second order were exact. The shares leave out what removing the smearing adds, so they are at best a rough guide to which element causes the anisotropy.", "Orbital moments are means over a site's atoms, projected on orthogonalised (Löwdin) atomic orbitals, in second variation, and positive where parallel to the atom's spin.", "The elements' parts nearly cancel, so second variation may be far off a self-consistent result.", "The dipolar part is summed over the spin density of the run without spin–orbit coupling. It leaves out each atom's field on itself, taking an atom to be all the points that lie nearest to it. With touching spheres as the atoms, it would be +0.0025 meV per magnetic atom, in place of +0.0047.", "In its projected form, r²SCAN sees the spin density only along the direction that is being tested, so a tilt of the spins away from that direction has no exchange field.", "The finest k-mesh has 1,176 points. The directions' energies are summed on it by tetrahedra, which have no smearing but converge more slowly with the k-mesh. The density, the spin and orbital moments and the elements' shares have a Gaussian smearing of 0.1 eV. The PAW data and the cutoff, of 561 eV, are the defaults of the DFT code.", "The remaining notes are on the crystal's structure and ground state.", "In its magnetic order, a distortion strains the crystal by up to 0.4% and shifts atoms by up to 0.02 Å, which is averaged out in the structure that is given."]}, "run_times": {"this_property": ["r²SCAN single point (16 atoms, 147 k-points, spin-polarised): 32 s on 8 vCPUs (Intel Xeon).", "NumPy and SciPy, dipolar sum over the spin density: 5 s on 8 vCPUs (Intel Xeon).", "r²SCAN single point with force-theorem magnetic anisotropy, continued from the converged state (16 atoms, 147 k-points, 1,176-point k-mesh for the non-self-consistent bands, spin-polarised): 6.4 min on 8 vCPUs (Intel Xeon).", "Together these used 56 vCPU-minutes."]}}